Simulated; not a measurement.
{"formula": "BaV13O18", "space_group": "P1", "property": "vacancy", "of": {"defect": "Ba vacancy", "charge": 0}, "method": {"name": "r²SCAN+U (U = 1 eV on V) supercell, relaxed in a fixed cell", "program": "dft", "known_error": ""}, "notes": ["Only the neutral defect was calculated, though in a crystal with a gap a charged one may cost less.", "The remaining notes are on the crystal's structure and ground state.", "In our tests on oxides, the gap in r²SCAN with a U missed measured ones by 0.5 eV on average, and was about as often too wide as too narrow.", "r²SCAN+U can choose the wrong magnetic order, or give one to a crystal that really has none.", "With a U, an order of the d orbitals can distort a crystal far more than it really does."], "caution": "The crystal's structure or ground state is in some doubt; see the notes after the results.", "values": {"formation_energy_with_its_atom_put_in_its_element_eV": null, "element_as": null, "change_of_net_moment_muB": null}, "structure": {"cell": {"a": 7.206, "b": 7.786, "c": 7.819, "alpha": 110.62, "beta": 108, "gamma": 107.72}, "sites": [["Ba", "1a", 0, 0, 0], ["V", "1a", 0.0746, 0.5135, 0.1892], ["V", "1a", 0.1265, 0.1902, 0.678], ["V", "1a", 0.2408, 0.5767, 0.6336], ["V", "1a", 0.3344, 0.9506, 0.5731], ["V", "1a", 0.4005, 0.631, 0.0529], ["V", "1a", 0.4381, 0.3217, 0.5113], ["V", "1a", 0.4989, 0.0068, 0.9941], ["V", "1a", 0.5611, 0.6787, 0.4844], ["V", "1a", 0.6002, 0.3536, 0.9406], ["V", "1a", 0.6676, 0.0577, 0.4292], ["V", "1a", 0.767, 0.4247, 0.3628], ["V", "1a", 0.8735, 0.802, 0.3085], ["V", "1a", 0.9229, 0.4865, 0.8047], ["O", "1a", 0.051, 0.6692, 0.4514], ["O", "1a", 0.1141, 0.3775, 0.9379], ["O", "1a", 0.1628, 0.0626, 0.4215], ["O", "1a", 0.226, 0.7314, 0.8949], ["O", "1a", 0.2608, 0.4354, 0.375], ["O", "1a", 0.3097, 0.0968, 0.835], ["O", "1a", 0.3834, 0.7845, 0.3258], ["O", "1a", 0.4087, 0.4562, 0.7836], ["O", "1a", 0.4994, 0.8294, 0.7223], ["O", "1a", 0.503, 0.1729, 0.2738], ["O", "1a", 0.5882, 0.5374, 0.2093], ["O", "1a", 0.6197, 0.2158, 0.6671], ["O", "1a", 0.6652, 0.8996, 0.1633], ["O", "1a", 0.7423, 0.5656, 0.6186], ["O", "1a", 0.7855, 0.2624, 0.1064], ["O", "1a", 0.827, 0.9378, 0.566], ["O", "1a", 0.8821, 0.6208, 0.0478], ["O", "1a", 0.9563, 0.3324, 0.5471]], "relaxed_in": "r²SCAN+U (U = 1 eV on V)", "starting_structure": "a measured one from the Crystallography Open Database"}, "ground_state": {"method": "r²SCAN+U", "program": "dft", "energy_above_hull_meV_per_atom": 2, "magnetic_order": "ferrimagnetic", "kind_of_order_is_decided_in_this_method": false}, "notes_on_the_results": {"notes": ["Its energy isn't settled. It changes how the orbitals are filled over 5.0 Å away, so the supercell has left the crystal's state. In a supercell of 128 atoms that repeats every 12.1 Å, the calculation gave 5.16 eV for the vacancy, against bcc Ba (space group Im-3m). The vacancy is set against the supercell relaxed without it, which lies 0.04 eV under the undistorted crystal. The cell's net moment changed by −2.00 μB. A lone vacancy's energy in this crystal may be very different, so nothing here counts as a value. A learned potential (PET-OMat) gave DFT its first guess. Two further starting structures for DFT had a new bond between two of the vacancy's anions. One of those gave the lowest form, though those anions moved apart again. Its lead over the other forms may include the crystal's own gain.", "The remaining notes are on the crystal's structure and ground state.", "Its volume ends 7% larger than in the measured structure from which it began, which is beyond the usual error.", "The crystal's relaxation began in space group R-3 with 32 atoms in the primitive cell, and didn't keep that symmetry.", "The magnetic order is undecided, since the runs disagree on how the lowest states rank."]}, "run_times": {"this_property": ["The learned potential PET-OMat, relaxations of a supercell with a vacancy (127 atoms, 1 defect position): 3.3 min on 16 vCPUs (AMD EPYC).", "r²SCAN+U relaxation in a fixed cell, 12 runs (8 k-points, spin-polarised): from 8.1 min (128 atoms, 8 steps) to 27 min (127 atoms, 11 steps) on 16 vCPUs (AMD EPYC), summing to 3.2 h.", "r²SCAN+U single point, 5 runs (spin-polarised): from 34 s (32 atoms, 32 k-points) to 16 min (128 atoms, 3×3×3 k-mesh) on 16 vCPUs (AMD EPYC), summing to 38 min.", "Together these used 62 vCPU-hours.", "Its runs, timed or not, include those on the perfect crystal, but not any shared ones behind its element's energy."]}}